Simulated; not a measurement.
{"formula": "Pb5S2I6", "space_group": "C2/m", "property": "relaxed structure and ground state", "method": {"name": "PBEsol", "program": "dft", "in_general": "The crystal is relaxed with density functional theory in a plane-wave PAW code, using PBEsol, a GGA functional, with spin. DFT starts from a learned potential's guess (PET-MAD or PET-OMat) where that lies near the starting structure, and from the starting structure too where the guess goes far. A few collinear magnetic orders are tried wherever a moment survives, and the relaxation keeps the starting symmetry unless such an order lowers it. All this is at 0 K, for perfectly ordered crystals, without zero-point energy, spin–orbit coupling, a Hubbard U or long-range dispersion forces.", "caveats": ["Spin–orbit coupling, which is left out, may narrow this gap. In our tests on 186 insulators with lead, pooled over methods from PBE and r²SCAN to hybrids and G₀W₀, it took 0.3 eV off the gap in the median, and up to 1.4."]}, "structure": {"cell": {"a": 14.316, "b": 4.407, "c": 14.557, "beta": 98.19}, "sites": [["Pb", "2a", 0, 0, 0], ["Pb", "4i", 0.1262, 0, 0.4634], ["Pb", "4i", 0.2132, 0, 0.7606], ["S", "4i", 0.2808, 0, 0.5958], ["I", "4i", 0.1222, 0, 0.2029], ["I", "4i", 0.3644, 0, 0.0674], ["I", "4i", 0.4273, 0, 0.3584]], "relaxed_in": "PBEsol", "starting_structure": "a measured one from the Crystallography Open Database", "before_relaxation": {"space_group": "C2/m", "cell": {"a": 14.338, "b": 4.437, "c": 14.552, "beta": 98.04}, "sites": [["Pb", "2a", 0, 0, 0], ["Pb", "4i", 0.1266, 0, 0.4633], ["Pb", "4i", 0.2164, 0, 0.7606], ["S", "4i", 0.2803, 0, 0.5943], ["I", "4i", 0.1185, 0, 0.2043], ["I", "4i", 0.3637, 0, 0.064], ["I", "4i", 0.4266, 0, 0.3565]]}}, "values": {"volume_Å3_per_atom": 34.97, "density_g_per_cm3": 6.8, "formation_energy_eV_per_atom": -0.58, "band_gap_eV": 1.68, "least_direct_gap_eV": 1.68, "magnetic_order": "none"}, "measured": ["Measured at an unlisted temperature: a = 14.338 Å, b = 4.437 Å, c = 14.552 Å and β = 98.04° (Zeitschrift für Naturforschung B 25, 223, 1970; COD 7222854). The relaxed volume is 0.8% smaller. In the measured cell, the relaxed fractional coordinates put every atom within 0.06 Å of its measured place."], "notes_on_the_results": {"notes": ["Relaxed Pb₅S₂I₆: space group C2/m, 13 atoms in the primitive cell, 34.97 Å³ per atom, 6.80 g/cm³", "Neighbours: Pb1 has 6 I (4 at 3.18 and 2 at 3.21 Å) [PbI₆ octahedron]. Pb2 has 3 S (1 at 2.72 and 2 at 2.77 Å) and 5 I (2 at 3.57, 2 at 3.75 and 1 at 3.78 Å). Pb3 has 1 S at 2.71 Å and 6 I (2 at 3.21, 2 at 3.30 and 2 at 3.63 Å). S has 4 Pb (1 at 2.71, 1 at 2.72 and 2 at 2.77 Å). I1 has 4 Pb (3 at 3.21 and 1 at 3.78 Å). I2 has 4 Pb (2 at 3.18 and 2 at 3.63 Å, the nearest two 88° apart). I3 has 6 Pb (2 at 3.30, 2 at 3.57 and 2 at 3.75 Å). The shortest Pb–Pb distance is 3.91 Å.", "The strongest bonds, judged by their lengths, form a three-dimensional network, which would be layers without the Pb–I bonds of 3.63 Å or more.", "Formation energy: −0.580 eV per atom, from fcc Pb (space group Fm-3m), orthorhombic S₈ (space group Fddd) and solid I₂ (space group Cmce).", "Magnetism: no moments survive from a start with parallel spins.", "Band gap (PBEsol): 1.68 eV, direct, at the zone-boundary point k = (1, 0, 0). Spin–orbit coupling, which is left out, may narrow this gap. In our tests on 186 insulators with lead, pooled over methods from PBE and r²SCAN to hybrids and G₀W₀, it took 0.3 eV off the gap in the median, and up to 1.4. Here k is in the reciprocal axes of the conventional cell."]}, "run_times": {"this_calculation": ["PBEsol single point (13 atoms, 25 k-points, spin-polarised): 28 s on 4 vCPUs (Intel Xeon).", "PBEsol relaxation (13 atoms, 25 k-points, 8 steps): 28 s on 4 vCPUs (Intel Xeon).", "PBEsol relaxation (13 atoms, 80 k-points, 2 steps): 7 s on 16 vCPUs (Intel Xeon).", "PBEsol single point with band energies (13 atoms, 24 k-points, bands at 63 k-points): 7 s on 16 vCPUs (AMD EPYC).", "PBEsol single point with band energies (13 atoms, 24 k-points, bands at 18 k-points): 19 s on 4 vCPUs (Intel Xeon).", "Together these used 8.7 vCPU-minutes."]}}